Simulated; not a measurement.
{"material": "amorphous SiO₂/largely crystalline HfO₂ with an oxide layer of 75% V and 25% Mg", "family": "dipole layers between amorphous silica and largely crystalline hafnia", "design": {"dopant": "Mg", "codopant": "V", "share": 75}, "added_cations_1e14_per_cm2": {"Mg": 1.81, "V": 5.44}, "method": "Learned potentials made this structure. NEP89 quenched the two films, and PET-MAD relaxed them, and then, with every mass set to 25 u, melted the middle of the stack at 5000 K, held it at 3200 K for 4.5 ps, cooled it to 1400 K in 9 ps and then to 100 K, and relaxed it. r²SCAN at 500 eV (PAW, Γ point, dipole correction) then relaxed it for up to 12 steps, towards 0.12 eV/Å. Atoms tagged 0 stayed where the potentials put them, and those tagged 2 moved as one body. The undoped stacks' and crystalline oxides' values were calculated beforehand in the DFT code, with the same PAW files. A threshold shift is the vacuum step of a blank, which is the same stack with a layer of HfO₂, less this stack's.", "check_against_measurements": "This method missed its check: for six elements, differences between mean shifts were 0.32 V off, where 0.25 was allowed and predicting no change gives 0.44. That supports a large change's direction, and not its size. The other quantities are unchecked. No measured shift was compared for V.", "limits": "There is no silicon channel, gate metal or fixed charge, and the layer was put at the interface by hand. The potentials have no explicit long-range electrostatics. PET-MAD's energies favour large dipoles more than r²SCAN's do, so it probably exaggerates differences between layers. The slab's free faces can set its gap. The melt's height is fixed by an assumed volume for each oxide, which the added thickness mostly repeats.", "note": "This is one small glass. Its step scatters from glass to glass by 0.6 to 1.2 V, depending on the layer, so only the mean of many is a prediction. A state's shares are as the DFT code divides it among the atoms, and another division would give other shares.", "zero_of_the_shifts": "The blank only adds HfO₂ to HfO₂, which should shift nothing, yet its vacuum step lies 0.26 ± 0.05 V from that of the stack with no layer, for an unknown cause. So the zero of these shifts is unsure by about that much, and those from the blank were mostly more negative than the measured ones. This layer's mean shift is negative from the blank and positive from the stack with no layer, so the calculation doesn't show which way it moves a threshold.", "threshold_shift_of_all_cells_V": {"mean": -0.154, "standard_error": 0.07, "cells": 122, "mean_from_the_stack_with_no_layer": 0.121}, "r2SCAN": {"vacuum_step_hafnia_less_silica_eV": -1.528, "slab_gap_eV": 2.431, "highest_filled_state_shares": {"O": 0.95, "Si": 0.0, "Hf": 0.04, "Mg": 0.0, "V": 0.0}, "lowest_empty_state_shares": {"O": 0.25, "Si": 0.0, "Hf": 0.02, "Mg": 0.0, "V": 0.73}, "threshold_shift_V": -0.162, "largest_force_left_eV_per_angstrom": 0.096, "dopants": {"Mg": {"effective_coordination_number": 4.29, "oxygen_bond_angstrom": 2.02, "share_of_its_oxygens_on_Si": 0.0, "share_of_its_oxygens_on_Hf": 0.78}, "V": {"effective_coordination_number": 3.73, "oxygen_bond_angstrom": 1.706, "share_of_its_oxygens_on_Si": 0.14, "share_of_its_oxygens_on_Hf": 0.59}}, "Si_O_Si_bridges": 46, "oxygens_on_one_Si": 4, "O_O_bonds": 0}, "structure_from_the_learned_potentials": {"cell_angstrom": [10.5, 10.5, 29.0], "elements": "O O O O O O O O O Si O O Si Si O Si Si Si O O O O O O O Si O O O O O Si O O O O O O O O O O Si Si Si O Si O O O Si O O O Si Si O O Si Si Si O Si O Si Si O O Si O Si Si O Hf O O O O O O O Hf Hf O O O Hf Hf O Hf O O O Hf Hf O Hf O O O Hf O O O O O O Hf O O O O Hf O O Hf O Hf Hf O O O O Hf O Hf O O O O O Hf O Hf Hf O Hf Hf O Hf O Hf O O Mg O O O V O O V O O O O O V Mg O O O V O V O O O V", "tags": "1001000100101011101011011101100011011110001100100000001011101111101100002221211212211121211222111111121212112122211111221221121112222212212221221111111111111111111111111", "positions_angstrom": [[2.657, 2.831, 9.764], [7.977, 2.748, 6.642], [0.426, 9.484, 7.224], [2.886, 9.848, 12.585], [2.584, 2.646, 5.514], [4.185, 0.449, 5.975], [9.515, 9.741, 5.037], [1.584, 5.779, 9.602], [2.039, 4.202, 7.54], [7.746, 1.691, 7.837], [0.346, 9.633, 11.937], [6.371, 1.012, 7.38], [2.663, 1.303, 9.238], [0.568, 9.525, 5.597], [3.87, 2.288, 12.098], [5.312, 5.203, 9.487], [1.786, 5.895, 11.194], [9.56, 9.828, 8.012], [6.352, 10.233, 10.156], [1.297, 8.131, 5.1], [8.614, 6.034, 9.953], [4.191, 0.794, 9.322], [8.597, 4.931, 5.4], [8.818, 8.108, 11.567], [7.54, 2.016, 9.426], [3.418, 3.437, 11.057], [0.085, 3.268, 6.012], [8.419, 5.779, 12.604], [5.495, 6.544, 10.441], [8.351, 9.051, 7.256], [9.152, 0.88, 7.842], [5.559, 10.349, 6.633], [5.129, 0.425, 13.434], [0.289, 6.284, 11.683], [2.138, 6.81, 7.276], [1.807, 0.493, 10.355], [9.748, 9.354, 9.517], [6.513, 1.904, 11.813], [10.464, 3.241, 14.495], [9.245, 4.48, 7.984], [2.243, 1.184, 7.666], [7.773, 6.522, 7.351], [9.194, 6.544, 11.386], [4.299, 9.524, 13.318], [9.147, 3.828, 6.476], [1.614, 5.299, 5.217], [5.266, 1.918, 12.84], [8.038, 7.598, 5.014], [1.598, 0.23, 5.264], [6.657, 4.666, 8.611], [1.607, 3.85, 6.022], [4.051, 5.562, 8.534], [10.165, 6.702, 6.38], [6.602, 9.758, 5.493], [7.23, 1.012, 10.677], [1.216, 6.734, 5.941], [2.453, 0.622, 15.339], [2.976, 6.952, 11.514], [4.982, 9.894, 9.356], [2.69, 1.112, 6.097], [4.416, 7.601, 11.106], [2.387, 4.485, 11.75], [9.48, 9.512, 11.104], [4.084, 8.748, 10.024], [1.619, 0.136, 11.951], [8.066, 5.465, 8.532], [4.824, 4.065, 10.527], [8.555, 0.323, 11.315], [8.619, 6.443, 5.978], [5.19, 9.317, 7.865], [2.451, 5.576, 8.288], [8.099, 9.102, 5.644], [5.561, 3.952, 22.168], [4.091, 7.453, 23.556], [2.796, 2.206, 23.931], [1.756, 5.741, 20.38], [5.238, 9.202, 23.981], [6.944, 2.237, 20.344], [3.524, 2.992, 15.944], [8.091, 3.954, 21.978], [4.029, 1.088, 17.824], [6.678, 5.702, 22.459], [1.427, 2.206, 22.456], [1.7, 2.139, 20.328], [6.5, 8.672, 16.375], [1.753, 3.928, 18.529], [1.428, 9.204, 22.453], [0.468, 5.572, 18.784], [10.489, 2.202, 23.982], [3.095, 0.492, 19.797], [6.952, 5.78, 20.276], [2.797, 9.207, 23.928], [2.795, 5.709, 23.929], [4.091, 0.452, 23.558], [8.326, 3.951, 19.884], [4.901, 7.379, 17.863], [5.719, 2.239, 18.633], [4.523, 3.974, 18.421], [0.41, 5.86, 16.557], [1.139, 8.675, 16.627], [5.756, 5.592, 18.565], [2.841, 7.454, 21.971], [4.212, 9.283, 19.682], [5.236, 5.702, 23.981], [6.726, 0.474, 18.476], [8.046, 5.705, 23.935], [4.26, 2.14, 20.139], [4.918, 7.292, 15.765], [0.311, 3.955, 22.169], [9.497, 5.595, 20.184], [0.312, 7.455, 22.168], [10.49, 9.204, 23.981], [9.342, 7.454, 23.561], [2.953, 6.722, 15.551], [9.455, 2.29, 20.163], [3.17, 3.98, 19.913], [9.725, 3.95, 18.137], [0.273, 9.436, 18.506], [4.09, 3.952, 23.559], [8.091, 0.454, 21.976], [10.227, 7.457, 18.717], [8.047, 2.206, 23.936], [8.093, 7.453, 21.977], [0.397, 2.272, 18.72], [1.032, 2.268, 16.584], [6.679, 2.204, 22.461], [7.009, 9.008, 20.208], [8.995, 9.152, 17.194], [4.272, 8.863, 14.774], [2.841, 0.455, 21.972], [5.563, 0.454, 22.169], [9.344, 0.453, 23.56], [0.312, 0.454, 22.165], [1.426, 5.706, 22.455], [3.205, 7.533, 19.877], [5.238, 2.203, 23.986], [6.679, 9.204, 22.458], [8.222, 0.471, 19.839], [5.565, 7.453, 22.168], [9.341, 3.954, 23.562], [8.047, 9.207, 23.934], [8.499, 7.482, 19.931], [2.839, 3.954, 21.974], [10.488, 5.704, 23.983], [5.826, 9.193, 18.532], [7.008, 3.93, 18.399], [9.685, 0.659, 18.359], [6.264, 6.631, 14.329], [5.126, 3.536, 15.646], [8.113, 4.808, 15.224], [1.274, 1.402, 12.899], [0.634, 1.708, 14.573], [7.632, 6.928, 18.009], [5.486, 3.106, 13.958], [4.295, 5.838, 20.03], [1.714, 0.548, 18.252], [1.703, 9.168, 20.138], [7.869, 6.101, 14.241], [9.84, 4.183, 16.073], [6.041, 2.495, 16.499], [2.236, 6.854, 18.184], [5.037, 8.392, 12.374], [1.648, 7.079, 16.562], [5.341, 5.198, 16.258], [8.029, 7.993, 16.632], [9.967, 0.675, 14.836], [8.727, 7.376, 15.108], [9.47, 9.331, 20.101], [2.646, 1.52, 16.669]]}, "structure_after_r2SCAN": {"cell_angstrom": [10.5, 10.5, 29.0], "elements": "O O O O O O O O O Si O O Si Si O Si Si Si O O O O O O O Si O O O O O Si O O O O O O O O O O Si Si Si O Si O O O Si O O O Si Si O O Si Si Si O Si O Si Si O O Si O Si Si O Hf O O O O O O O Hf Hf O O O Hf Hf O Hf O O O Hf Hf O Hf O O O Hf O O O O O O Hf O O O O Hf O O Hf O Hf Hf O O O O Hf O Hf O O O O O Hf O Hf Hf O Hf Hf O Hf O Hf O O Mg O O O V O O V O O O O O V Mg O O O V O V O O O V", "tags": "1001000100101011101011011101100011011110001100100000001011101111101100002221211212211121211222111111121212112122211111221221121112222212212221221111111111111111111111111", "positions_angstrom": [[2.61, 2.786, 9.751], [7.977, 2.748, 6.642], [0.426, 9.484, 7.224], [2.869, 9.713, 12.504], [2.584, 2.646, 5.514], [4.185, 0.449, 5.975], [9.515, 9.741, 5.037], [1.601, 5.754, 9.618], [2.039, 4.202, 7.54], [7.746, 1.691, 7.837], [0.334, 9.508, 11.892], [6.371, 1.012, 7.38], [2.635, 1.255, 9.242], [0.568, 9.525, 5.597], [3.813, 2.166, 12.031], [5.302, 5.159, 9.486], [1.79, 5.835, 11.212], [9.56, 9.828, 8.012], [6.341, 10.152, 10.135], [1.297, 8.131, 5.1], [8.652, 6.033, 9.921], [4.153, 0.724, 9.367], [8.597, 4.931, 5.4], [8.794, 8.023, 11.592], [7.531, 1.964, 9.441], [3.392, 3.367, 11.036], [0.085, 3.268, 6.012], [8.354, 5.597, 12.479], [5.504, 6.468, 10.466], [8.351, 9.051, 7.256], [9.152, 0.88, 7.842], [5.559, 10.349, 6.633], [5.026, 0.32, 13.478], [0.284, 6.21, 11.709], [2.138, 6.81, 7.276], [1.755, 0.44, 10.337], [9.704, 9.299, 9.506], [6.453, 1.767, 11.805], [10.008, 2.742, 14.481], [9.245, 4.48, 7.984], [2.243, 1.184, 7.666], [7.773, 6.522, 7.351], [9.195, 6.471, 11.38], [4.247, 9.393, 13.298], [9.147, 3.828, 6.476], [1.614, 5.299, 5.217], [5.188, 1.774, 12.796], [8.038, 7.598, 5.014], [1.598, 0.23, 5.264], [6.657, 4.666, 8.611], [1.607, 3.85, 6.022], [4.051, 5.562, 8.534], [10.165, 6.702, 6.38], [6.602, 9.758, 5.493], [7.216, 0.925, 10.663], [1.216, 6.734, 5.941], [2.486, 0.1, 15.221], [2.994, 6.873, 11.549], [4.954, 9.83, 9.364], [2.69, 1.112, 6.097], [4.421, 7.53, 11.101], [2.376, 4.414, 11.758], [9.446, 9.423, 11.098], [4.075, 8.646, 9.992], [1.595, 0.017, 11.918], [8.066, 5.465, 8.532], [4.792, 3.999, 10.497], [8.532, 0.241, 11.324], [8.619, 6.443, 5.978], [5.19, 9.317, 7.865], [2.451, 5.576, 8.288], [8.099, 9.102, 5.644], [5.515, 3.52, 21.954], [4.045, 7.02, 23.342], [2.749, 1.773, 23.716], [1.696, 5.319, 20.151], [5.192, 8.77, 23.767], [6.893, 1.821, 20.133], [3.417, 2.563, 15.758], [8.044, 3.521, 21.764], [3.995, 0.608, 17.636], [6.631, 5.27, 22.245], [1.381, 1.773, 22.242], [1.64, 1.713, 20.112], [6.328, 8.303, 16.301], [1.679, 3.501, 18.308], [1.382, 8.772, 22.239], [0.395, 5.152, 18.575], [10.443, 1.77, 23.768], [3.046, 0.064, 19.609], [6.891, 5.353, 20.07], [2.75, 8.775, 23.714], [2.748, 5.276, 23.715], [4.045, 0.02, 23.344], [8.256, 3.528, 19.675], [4.721, 6.998, 17.774], [5.66, 1.816, 18.436], [4.437, 3.538, 18.196], [0.263, 5.441, 16.334], [0.979, 8.267, 16.41], [5.655, 5.178, 18.377], [2.795, 7.022, 21.757], [4.154, 8.875, 19.56], [5.19, 5.269, 23.767], [6.676, 0.069, 18.28], [7.999, 5.273, 23.721], [4.205, 1.715, 19.937], [4.743, 6.976, 15.635], [0.265, 3.522, 21.955], [9.437, 5.168, 19.979], [0.266, 7.022, 21.954], [10.443, 8.772, 23.767], [9.296, 7.021, 23.347], [2.809, 6.372, 15.314], [9.4, 1.868, 19.947], [3.093, 3.546, 19.696], [9.638, 3.528, 17.932], [0.214, 9.0, 18.322], [4.044, 3.519, 23.345], [8.045, 0.022, 21.762], [10.13, 7.026, 18.5], [8.001, 1.773, 23.722], [8.046, 7.02, 21.763], [0.336, 1.846, 18.506], [0.968, 1.768, 16.382], [6.632, 1.772, 22.247], [6.953, 8.578, 19.99], [8.823, 8.75, 17.115], [4.171, 8.605, 14.695], [2.795, 0.022, 21.758], [5.517, 0.022, 21.955], [9.298, 0.02, 23.346], [0.266, 0.022, 21.951], [1.38, 5.273, 22.241], [3.158, 7.099, 19.63], [5.192, 1.77, 23.772], [6.633, 8.771, 22.244], [8.182, 0.049, 19.625], [5.519, 7.02, 21.954], [9.295, 3.521, 23.348], [8.001, 8.774, 23.72], [8.427, 7.055, 19.721], [2.792, 3.522, 21.76], [10.442, 5.272, 23.769], [5.728, 8.819, 18.367], [6.926, 3.522, 18.196], [9.644, 0.23, 18.156], [6.037, 6.349, 14.145], [4.993, 3.221, 15.564], [7.85, 4.524, 15.039], [1.241, 1.239, 12.925], [0.414, 1.343, 14.538], [7.52, 6.476, 17.792], [5.401, 2.998, 13.872], [4.218, 5.385, 19.843], [1.672, 0.108, 18.058], [1.642, 8.714, 19.912], [7.649, 5.828, 14.064], [9.507, 3.884, 15.938], [5.951, 2.13, 16.308], [2.12, 6.442, 17.937], [5.07, 8.348, 12.333], [1.487, 6.676, 16.327], [5.215, 4.895, 16.157], [7.87, 7.623, 16.483], [9.927, 0.119, 14.697], [8.541, 7.069, 14.927], [9.416, 8.905, 19.91], [2.622, 1.046, 16.49]]}, "run_times": ["melt and quench of 2 cells with the learned potential PET-MAD, 64 runs (169 atoms): 4,422 to 5,879 s each on 4 vCPUs (AMD EPYC).", "r²SCAN relaxation, 128 runs (169 atoms): 109 to 1,428 s each on 16 vCPUs (AMD EPYC, Intel Xeon).", "HSE06 single point, 4 runs (169 atoms): 686 to 1,022 s each on 16 vCPUs (AMD EPYC)."]}